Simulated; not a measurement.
{"formula": "CdZnSe2", "space_group": "R3m", "property": "surface energy and band edges", "of": {"face": "(1 1 -2 0)", "termination": "CdZnSe2, with CdZnSe2 at 2.07 Å beneath it as cut"}, "method": {"name": "r²SCAN+rVV10 on a slab, with HSE06 for the band edges that are marked so", "program": "dft", "known_error": "In our tests on ten faces, ionisation energies were on average 0.4 eV off in HSE06 and 0.8 in r²SCAN, and up to 1.1 and 1.7 too low (MgO), and seven faces' affinities 0.3 and 0.4 eV off on average, and up to 0.9 and 1.2; the surface energy is untested."}, "notes": ["The cut breaks 4.1 Cd–Se (2.60 Å) and 4.1 Zn–Se (2.50 Å) bonds per nm², for the two new faces together.", "The slab is bare and stoichiometric. A learned potential (PET-OMat) chose its cut and starting positions, from which r²SCAN+rVV10 relaxed it, with its middle held. A reconstruction may have been missed.", "The remaining notes are on the crystal's structure and ground state.", "The gap in r²SCAN+rVV10 is typically 20 to 30% too narrow, by our tests."], "structure": {"cell": {"a": 4.135, "c": 20.51}, "sites": [["Cd", "3a", 0, 0, 0], ["Zn", "3a", 0, 0, 0.4974], ["Se", "3a", 0, 0, 0.1282], ["Se", "3a", 0, 0, 0.6161]], "relaxed_in": "r²SCAN+rVV10", "starting_structure": "a calculated one from the Materials Project", "slab": {"atoms": 40, "thickness_A": 20.7, "surface_cell": {"a": 7.16, "b": 7.24, "gamma": 70.7}}}, "values": {"surface_energy_J_per_m2": 0.45, "ionisation_energy_eV": 5.79, "electron_affinity_eV": 4.6, "ionisation_energy_hse06_eV": 6.09, "electron_affinity_hse06_eV": 4.36, "gap_at_face_eV": 1.18, "tensile_surface_stress_averaged_over_directions_N_per_m": 0.5, "outer_atoms_move_out_from_slab_middle_A": {"Zn": -0.62, "Cd": -0.37, "Se": {"least": -0.05, "greatest": 0.4}}}, "ground_state": {"method": "r²SCAN+rVV10", "program": "dft", "energy_above_hull_meV_per_atom": 27, "magnetic_order": "none"}, "notes_on_the_results": {"notes": ["The remaining notes are on the crystal's structure and ground state.", "Another structure of this formula, one built by analogy in space group I-42d, lies 23 meV per atom below the crystal."]}, "run_times": {"this_property": ["The learned potential PET-OMat, first guess at the structure, which DFT may not use (4 atoms): 12 s on 4 vCPUs (AMD EPYC).", "The learned potential PET-OMat, screening and relaxations of candidate slabs, 5 runs (at most 128 atoms): from 40 s to 3.3 min (both of those: 1 face) on 16 vCPUs (AMD EPYC), summing to 8.5 min.", "r²SCAN+rVV10 relaxation in a fixed cell, 2 runs (9 k-points, cell with vacuum, 4 steps): 26 s (28 atoms) and 39 s (40 atoms) on 16 vCPUs (AMD EPYC).", "r²SCAN+rVV10 single point, 10 runs (cell with vacuum): from 15 s (28 atoms, 9 k-points) to 2.0 min (40 atoms, 56 k-points) on 16 vCPUs (AMD EPYC), summing to 9.0 min.", "r²SCAN+rVV10 single point, 8 runs: from 9 s (4 atoms, 108 k-points) to 1.9 min (4 atoms, 2,072 k-points) on 4 vCPUs (AMD EPYC), summing to 5.4 min.", "r²SCAN+rVV10 single point with band energies (40 atoms, 9 k-points, bands at 20 k-points, cell with vacuum): 63 s on 16 vCPUs (AMD EPYC).", "r²SCAN+rVV10 single point with band energies, 2 runs (4 atoms, bands at 1 k-point): 6 s (64 k-points) and 9 s (196 k-points) on 4 vCPUs (AMD EPYC).", "HSE06 single point (4 atoms, 196 k-points): 8 s on 16 vCPUs (AMD EPYC).", "HSE06 single point (28 atoms, 4 k-points, cell with vacuum): 48 s on 16 vCPUs (AMD EPYC).", "Together these used 5.9 vCPU-hours.", "These runs were for 6 cuts of its faces together."]}}